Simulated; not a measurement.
{"formula": "PbSe", "space_group": "Cmcm", "property": "Seebeck coefficient against doping and temperature", "of": {"carriers": "electrons"}, "method": {"name": "Boltzmann equation at a constant relaxation time, on r²SCAN's bands with spin–orbit coupling and without rVV10", "program": "The DFT code and BoltzTraP2 26.3.1", "known_error": "In our tests on 18 doped crystals with gaps under 1 eV in r²SCAN, it missed 76 measured coefficients by 24 μV/K in the median, and nine in ten by under 100."}, "notes": ["BoltzTraP2 interpolated the bands from 565 k-points that symmetry leaves distinct, and misses further points near the edges by about 1 meV.", "Each mass is that of one parabolic band with as many electrons and the same conductivity or Seebeck coefficient. Those are of the electrons alone, and count the undoped crystal's own among them.", "The values without an axis are for grains of all orientations side by side.", "While one sign of carrier conducts, the coefficient depends on how the relaxation time changes with energy, and not on its length. The second set of values has scattering in proportion to the density of states, which in doped crystals missed measurements by more, nearly always falling short, and sometimes had the wrong sign.", "Doping only moves the Fermi level in the static crystal's bands, which is crude at 10²¹ per cm³. Phonon drag and polarons are left out, and whether the crystal can be so doped or so heated isn't calculated.", "The remaining notes are on the crystal's structure and ground state.", "A real form can lie above another if it is made at high pressure or temperature. DFT can also misrank two forms, as r²SCAN puts rutile above anatase, and hcp Co above bcc.", "Without spin–orbit coupling, the gap in r²SCAN+rVV10 of a compound of Pb, Bi or Po can be far wider than the real one, as it is in PbTe and Bi₂Te₃.", "With spin–orbit coupling a gap in r²SCAN+rVV10 is usually too narrow, so it needn't be nearer the real one than the gap without."], "caution": "Some of these results are doubtful; see the notes after them.", "values": {"net_doping_per_cm3": [1e+18, 1e+19, 1e+20, 1e+21], "seebeck_coefficient_microvolt_per_K": {"300 K": [-431, -247, -125, -46], "600 K": [-575, -386, -214, -82], "900 K": [-186, -437, -271, -111]}, "seebeck_coefficient_with_scattering_by_density_of_states_microvolt_per_K": {"300 K": [-330, -149, -36, -21], "600 K": [-454, -264, -108, -49], "900 K": [-207, -331, -171, -73]}, "seebeck_coefficient_by_axis_microvolt_per_K": {"a": {"300 K": [-425, -239, -105, -37], "600 K": [-542, -363, -191, -75], "900 K": [160, -376, -254, -113]}, "b": {"300 K": [-478, -296, -166, -55], "600 K": [-636, -440, -254, -92], "900 K": [-591, -494, -301, -117]}, "c": {"300 K": [-412, -227, -99, -30], "600 K": [-538, -349, -178, -64], "900 K": [-102, -394, -236, -94]}}, "conductivity_over_relaxation_time_1e18_per_ohm_m_s": {"300 K": [0.12, 1.1, 9.7, 78], "600 K": [0.098, 0.96, 9.1, 76], "900 K": [0.25, 0.9, 8.4, 73]}, "conductivity_over_relaxation_time_by_axis_1e18_per_ohm_m_s": {"a": {"300 K": [0.076, 0.74, 5.7, 33], "600 K": [0.057, 0.55, 4.8, 32], "900 K": [0.22, 0.48, 4.2, 32]}, "b": {"300 K": [0.082, 0.85, 11, 140], "600 K": [0.11, 1.1, 12, 140], "900 K": [0.24, 1.2, 13, 130]}, "c": {"300 K": [0.19, 1.8, 13, 60], "600 K": [0.13, 1.2, 10, 58], "900 K": [0.29, 0.97, 8.5, 56]}}, "undoped_seebeck_coefficient_microvolt_per_K": {"600 K": 64, "900 K": 3}, "undoped_seebeck_coefficient_with_scattering_by_density_of_states_microvolt_per_K": {"600 K": -99, "900 K": -68}, "undoped_seebeck_coefficient_by_axis_microvolt_per_K": {"a": {"600 K": 444, "900 K": 324}, "b": {"600 K": -736, "900 K": -576}, "c": {"600 K": 88, "900 K": 86}}, "undoped_conductivity_over_relaxation_time_1e18_per_ohm_m_s": {"600 K": 0.011, "900 K": 0.23}, "undoped_conductivity_over_relaxation_time_by_axis_1e18_per_ohm_m_s": {"a": {"600 K": 0.013, "900 K": 0.24}, "b": {"600 K": 0.0065, "900 K": 0.18}, "c": {"600 K": 0.015, "900 K": 0.28}}, "undoped_carriers_of_each_sign_per_cm3": {"600 K": 5.5e+16, "900 K": 1.4e+18}, "fermi_level_above_the_conduction_band_bottom_eV": {"300 K": [-0.05, 0.01, 0.11, 0.31], "600 K": [-0.19, -0.07, 0.07, 0.3], "900 K": [-0.31, -0.18, 0.01, 0.28]}, "conductivity_mass_in_electron_masses": {"300 K": [0.24, 0.25, 0.29, 0.36], "600 K": [0.29, 0.29, 0.31, 0.37], "900 K": [0.32, 0.33, 0.34, 0.39]}, "seebeck_mass_in_electron_masses": {"300 K": [0.61, 0.66, 1.0, 1.5], "600 K": [0.99, 1.0, 1.2, 1.4], "900 K": [1.2, 1.2, 1.3, 1.4]}, "highest_power_factor_over_relaxation_time_1e10_W_per_m_K2_s": {"300 K": 18, "600 K": 56, "900 K": 95}, "doping_at_that_power_factor_per_cm3": {"300 K": 3e+20, "600 K": 5e+20, "900 K": 6e+20}, "seebeck_coefficient_at_that_power_factor_microvolt_per_K": {"300 K": -88, "600 K": -117, "900 K": -143}, "with_a_coefficient_of_at_least_100_microvolt_per_K": {"highest_power_factor_over_relaxation_time_1e10_W_per_m_K2_s": {"300 K": 18}, "doping_at_that_power_factor_per_cm3": {"300 K": 2e+20}, "seebeck_coefficient_at_that_power_factor_microvolt_per_K": {"300 K": -100}}, "gap_of_these_bands_eV": 0.71}, "structure": {"cell": {"a": 4.276, "b": 11.998, "c": 4.431}, "sites": [["Pb", "4c", 0, 0.1284, 0.25], ["Se", "4c", 0, 0.3624, 0.25]], "relaxed_in": "r²SCAN+rVV10", "starting_structure": "a calculated one from the Materials Project"}, "ground_state": {"method": "r²SCAN+rVV10", "program": "dft", "energy_above_hull_meV_per_atom": 35, "magnetic_order": "none"}, "notes_on_the_results": {"notes": ["The undoped crystal's own electrons and holes change the coefficient by 10 μV/K or more up to 10¹⁹ per cm³ at 900 K, and the second set's often at heavier doping and lower temperature too. Those values hang on the gap, and on giving electrons and holes the same relaxation time. r²SCAN usually makes a gap too narrow. HSE06 gives these bands a gap of 0.88 eV.", "The bands have a gap of 0.71 eV, against a gap of 1.18 eV without spin–orbit coupling.", "Within 0.3 eV of their bottom, the conduction bands have minima at a point near k = (0.42, 1, 0) (2 valleys), at a point near k = (0, 1, 0.37) (2 valleys, 0.03 eV higher), at a point near k = (0.43, 0.01, 0) (2 valleys, 0.11 eV higher) and at a point near k = (0.09, 0.99, 0.5) (2 valleys, 0.28 eV higher). Here k is in the reciprocal axes of the conventional cell. Valleys with a barrier of under 15 meV between them count as one.", "The undoped values hang on the gap, and the coefficient above all on the assumption that electrons and holes have the same relaxation time. At 600 and 900 K the two sets disagree even in its sign, so the bands alone don't settle it. At 600 K they hold only for a perfect crystal, since a real one's defects can outnumber so few carriers. At 300 K the gap is too wide for the sums to give them.", "The highest power factor is sought among the dopings of 10¹⁷ to 10²¹ per cm³ that give the coefficient the carriers' own sign, and leave the Fermi level within 0.5 eV of the gap. At 300 K its coefficient is under 100 μV/K in size, so the carriers' own conduction of heat would leave a poor thermoelectric.", "The remaining notes are on the crystal's structure and ground state.", "The crystal lies 35 meV per atom above another structure of this formula, a measured one (COD 9011360) in space group Fm-3m."]}, "run_times": {"this_property": ["r²SCAN single point, 2 runs (4 atoms): 4 s (72 k-points) and 9 s (420 k-points) on 4 vCPUs (Intel Xeon 6975P-C).", "r²SCAN single point with band energies, 2 runs (4 atoms, 72 k-points): 5 s (bands at 40 k-points) and 11 s (bands at 104 k-points) on 4 vCPUs (Intel Xeon 6975P-C).", "r²SCAN+SOC single point with band energies (4 atoms, 72 k-points, bands at 80 k-points): 5 s on 16 vCPUs (AMD EPYC).", "r²SCAN+SOC single point with band energies, 2 runs (4 atoms, 72 k-points): 35 s (bands at 272 k-points) and 43 s (bands at 249 k-points) on 4 vCPUs (Intel Xeon).", "BoltzTraP2, band interpolation and Boltzmann transport (4 atoms, 6 bands, 565 irreducible k-points): 6 s on 4 vCPUs (AMD EPYC).", "BoltzTraP2, band interpolation and search for valleys (4 atoms, 6 bands, 565 irreducible k-points): 6 s on 4 vCPUs (Intel Xeon).", "Together these used 9.3 vCPU-minutes."]}}